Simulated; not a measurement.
{"formula": "MnF5", "space_group": "Pnma", "property": "electric field gradients and quadrupole couplings", "method": {"name": "r²SCAN+U+rVV10 (U = 1.7 eV on Mn)", "program": "dft", "known_error": "In our tests on 74 crystals, none a known magnet or with a U, 83 quadrupole couplings lay typically 10% from the measured ones, but small ones can be far off, and in four salts with nearly degenerate d orbitals Fe's Mössbauer splittings were mostly 1.6 to 3 times too large."}, "notes": ["The gradients are for atoms at rest. Vzz is the tensor's principal value of largest size. A coupling is the size of eQVzz/h, for the isotope's tabulated quadrupole moment Q (Stone, IAEA, INDC(NDS)-0833, 2021). A site's number counts its element's sites in the structure's order.", "The gradients are those of the magnetic state, whose order, uneven filling of the orbitals or slight distortion can give a site a gradient or an asymmetry that the structure's symmetry forbids. Where it makes a site's atoms differ, the largest is given. An NQR line leaves out the hyperfine field of that order, which would split it.", "The remaining notes are on the crystal's structure and ground state.", "In our tests on five chlorides and bromides, the gap in r²SCAN with a U was up to 1.5 eV too narrow. We have tested no fluoride, whose gap may be several eV too narrow.", "r²SCAN+U+rVV10 can choose the wrong magnetic order, or give one to a crystal that really has none."], "caution": "The crystal's structure or ground state is in some doubt; see the notes after the results.", "structure": {"cell": {"a": 5.25, "b": 7.877, "c": 7.502}, "sites": [["Mn", "4c", 0.264, 0.25, 0.0783], ["F", "4c", 0.0888, 0.25, 0.3047], ["F", "4c", 0.4257, 0.25, 0.8833], ["F", "4c", 0.4804, 0.25, 0.5305], ["F", "8d", 0.2273, 0.536, 0.6191]], "relaxed_in": "r²SCAN+U+rVV10 (U = 1.7 eV on Mn)", "starting_structure": "a guess, made by putting other elements into another crystal's structure, and relaxing or resizing it with learned potentials"}, "values": {"sites": {"Mn": {"Vzz_1e21_V_per_m2": 6.64, "asymmetry": 0.7, "Vzz_axis": "at 36° to its shortest bond (to F)", "isotope": "55Mn", "quadrupole_coupling_size_MHz": 53.0, "highest_NQR_line_MHz": 14.7}, "F1": {"Vzz_1e21_V_per_m2": 17.8, "asymmetry": 0.45}, "F2": {"Vzz_1e21_V_per_m2": 15.8, "asymmetry": 0.64}, "F3": {"Vzz_1e21_V_per_m2": 16.6, "asymmetry": 0.4}, "F4": {"Vzz_1e21_V_per_m2": 17.1, "asymmetry": 0.56}}}, "ground_state": {"method": "r²SCAN+U+rVV10", "program": "dft", "energy_above_hull_meV_per_atom": 74, "magnetic_order": "ferromagnetic"}, "notes_on_the_results": {"notes": ["By Löwdin's projections, Mn's d orbitals hold 4.76 electrons, and dxy + dx²−y² − (dxz + dyz)/2 − dz² is +0.13, with z along the axis of Vzz. These counts move charge from anions to cations, so they compare only between sites with like neighbours, and to about 0.03 electron. A positive imbalance makes Vzz more positive, but uneven p orbitals, which aren't counted, often outweigh it.", "The remaining notes are on the crystal's structure and ground state.", "Another structure of this formula, one built by analogy with a form of CrF₅, in space group Pbcm, lies 16 meV per atom below the crystal.", "The electrons with a U may settle in several states, and this is the lowest that a search found in this cell."]}, "run_times": {"this_property": ["r²SCAN+U+rVV10 single point with electric field gradients (24 atoms, 128 k-points, spin-polarised): 43 s on 16 vCPUs (AMD EPYC).", "r²SCAN+U+rVV10 single point (24 atoms, 128 k-points, spin-polarised): 43 s on 16 vCPUs (AMD EPYC).", "Together these used 23 vCPU-minutes."]}}